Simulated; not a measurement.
{"formula": "FeTe2", "space_group": "Pnnm", "property": "relaxed structure and ground state", "method": {"name": "r²SCAN+D4", "program": "dft", "in_general": "The crystal is relaxed with density functional theory in a plane-wave PAW code, using r²SCAN+D4, with spin. That is r²SCAN, a meta-GGA functional, with the D4 correction for dispersion forces. DFT starts from a learned potential's guess (PET-MAD or PET-OMat) where that lies near the starting structure, and from the starting structure too where the guess goes far. A few collinear magnetic orders are tried wherever a moment survives, and the relaxation keeps the starting symmetry unless such an order lowers it. All this is at 0 K, for perfectly ordered crystals, without zero-point energy, spin–orbit coupling or a Hubbard U. D4 adds an attraction between pairs of atoms, whose strength goes by their elements, their numbers of neighbours and their estimated charges, and a term for triples. For many elements the pairs' strength can change abruptly with the number of neighbours, which put steps of up to 40 meV per atom in the energies of their measured crystals as we scaled the cells. Such steps turned up with Be, Na, Mg, K, Ca, Cr, Mn, Fe, Co, Ni, Rb, Sr, Tc, Ru, Pd, In, Sn, Cs, Ba, Eu, Re, Os, Tl and Pb, though seldom with some of them. Smaller ones, of up to about 7 meV per atom, also turned up with some of the other elements, most often Mo and W.", "caveats": ["Spin–orbit coupling, which is left out, may narrow or close this gap. In our tests on 257 tellurides, pooled over methods from PBE and r²SCAN to hybrids and G₀W₀, it took 0.2 eV off the gap in the median, and up to 0.6."]}, "notes": ["The dispersion term of r²SCAN+D4 can change abruptly with an atom's number of neighbours. As we scaled measured crystals' cells, this put steps of up to 39 meV per atom in the energies of some with Fe. We didn't check this crystal or its elements' references for such a step. One could make its cell and energy wrong."], "values": {"volume_Å3_per_atom": 20.94, "density_g_per_cm3": 8.22, "formation_energy_eV_per_atom": -0.1, "band_gap_eV": 0.42, "least_direct_gap_eV": 0.9, "magnetic_order": "none"}, "structure": {"cell": {"a": 5.225, "b": 6.222, "c": 3.864}, "sites": [["Fe", "2a", 0, 0, 0], ["Te", "4g", 0.2241, 0.3628, 0]], "relaxed_in": "r²SCAN+D4", "starting_structure": "a calculated one from the Materials Project", "before_relaxation": {"space_group": "Pnnm", "cell": {"a": 5.244, "b": 6.243, "c": 3.874}, "sites": [["Fe", "2a", 0, 0, 0], ["Te", "4g", 0.2243, 0.3628, 0]]}}, "notes_on_the_results": {"notes": ["Relaxed FeTe₂: space group Pnnm, 6 atoms in the primitive cell, 20.94 Å³ per atom, 8.22 g/cm³", "Neighbours: Fe has 6 Te (2 at 2.54 and 4 at 2.56 Å) [FeTe₆ octahedron, angles 82 to 98°]. Te has 3 Fe (1 at 2.54 and 2 at 2.56 Å) and 1 Te at 2.90 Å. The shortest Fe–Fe distance is 3.86 Å.", "Formation energy: −0.100 eV per atom, from ferromagnetic bcc Fe (space group Im-3m) and trigonal Te (space group P3_121).", "Magnetism: no moments.", "This is the lowest state found from seven collinear starts. With each relaxed and with the full k-points, the best magnetic state is antiferromagnetic, with moments of up to 3.1 μB, and lies 27 meV per Fe higher.", "Band gap (r²SCAN+D4): 0.42 eV, indirect, from a point near k = (0.29, 0, 0) to the zone-boundary point k = (0, 0.5, 0.5). The least direct gap is 0.90 eV, at a point near k = (0.2, 0, 0). Spin–orbit coupling, which is left out, may narrow or close this gap. In our tests on 257 tellurides, pooled over methods from PBE and r²SCAN to hybrids and G₀W₀, it took 0.2 eV off the gap in the median, and up to 0.6. Here k is in the reciprocal axes of the conventional cell."]}, "run_times": {"this_calculation": ["The learned potential PET-OMat, first guess at the structure, which DFT may not use (6 atoms): 9 s on 4 vCPUs (AMD EPYC).", "r²SCAN+D4 single point, 9 runs (6 atoms): from 6 s (90 k-points, light settings) to 40 s (240 k-points, spin-polarised, light settings) on 4 vCPUs (Intel Xeon), summing to 2.5 min.", "r²SCAN+D4 single point, 4 runs (spin-polarised): from 8 s (12 atoms, 147 k-points, light settings) to 32 s (12 atoms, 120 k-points, light settings) on 16 vCPUs, summing to 61 s.", "r²SCAN+D4 relaxation (6 atoms, 144 k-points, 6 steps): 14 s on 4 vCPUs (Intel Xeon).", "r²SCAN+D4 relaxation (6 atoms, 280 k-points, spin-polarised, 6 steps): 50 s on 16 vCPUs (Intel Xeon).", "r²SCAN+D4 single point with band energies, 3 runs (6 atoms, 200 k-points): from 7 s (bands at 24 k-points) to 18 s (bands at 178 k-points) on 4 vCPUs (Intel Xeon), summing to 34 s.", "Together these used 43 vCPU-minutes."]}}